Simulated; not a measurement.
{"formula": "C9H7N3", "space_group": "P-1", "property": "spin–orbit splittings at the band edges", "method": {"name": "r²SCAN with spin–orbit coupling", "program": "dft", "known_error": "In our tests on 11 semiconductors with no atom heavier than tellurium, r²SCAN's split-off energies were typically 5% under the measured ones (in Carrier and Wei, arXiv:cond-mat/0403409), while its gaps are usually too narrow, and its spin splittings have had only one test against measurement (Sakano et al., arXiv:1205.3005)."}, "notes": ["The bands, and so the gap, were made self-consistent with spin–orbit coupling, with no atom moved.", "The crystal has an inversion, which with time reversal keeps every level twofold, so no band's spins are split.", "Coordinates of k are in the reciprocal axes of the conventional cell.", "The remaining notes are on the crystal's structure and ground state.", "In a crystal of molecules, the gap in r²SCAN+rVV10 was typically 35 to 45% narrower than by G₀W₀ in our tests."], "values": {"r²SCAN_gap_without_the_coupling_eV": 2.05, "r²SCAN_gap_with_the_coupling_eV": 2.05, "valence_top_at": "zone-boundary point k = (0, 0.5, −0.5)", "conduction_bottom_at": "zone-boundary point k = (0.5, −0.5, 0)", "valence_spin_splitting_meV": 0, "valence_spin_splitting_coefficient_α_eV_Å": 0, "conduction_spin_splitting_meV": 0, "conduction_spin_splitting_coefficient_α_eV_Å": 0}, "structure": {"cell": {"a": 3.785, "b": 8.644, "c": 12.013, "alpha": 98.89, "beta": 90.57, "gamma": 98.13}, "sites": [["C", "2i", 0.0432, 0.3651, 0.145], ["C", "2i", 0.034, 0.1499, 0.227], ["C", "2i", 0.0311, 0.9056, 0.3145], ["C", "2i", 0.1232, 0.0654, 0.3106], ["C", "2i", 0.1488, 0.761, 0.9281], ["C", "2i", 0.1559, 0.895, 0.8775], ["C", "2i", 0.1585, 0.8392, 0.4047], ["C", "2i", 0.1834, 0.2017, 0.7679], ["C", "2i", 0.346, 0.4101, 0.3337], ["H", "2i", 0.1111, 0.4881, 0.1362], ["H", "2i", 0.1784, 0.4184, 0.4072], ["H", "2i", 0.267, 0.7517, 1.0085], ["H", "2i", 0.2772, 0.0136, 0.9115], ["H", "2i", 0.288, 0.1312, 0.3816], ["H", "2i", 0.4261, 0.5273, 0.3123], ["H", "2i", 0.419, 0.6404, 0.6455], ["N", "2i", 0.1509, 0.3121, 0.2372], ["N", "2i", 0.265, 0.7821, 0.4771], ["N", "2i", 0.3634, 0.2918, 0.8339]], "relaxed_in": "r²SCAN+rVV10", "starting_structure": "a measured one from the Crystallography Open Database"}, "ground_state": {"method": "r²SCAN+rVV10", "program": "dft", "energy_above_hull_meV_per_atom": 297, "magnetic_order": "none"}, "notes_on_the_results": {"notes": ["Without the coupling, neither edge is a threefold level that lies clear of the other bands, so no split-off energy is given.", "The remaining notes are on the crystal's structure and ground state.", "Its volume ends 5% smaller than in the measured structure from which it began. The calculation leaves out thermal and zero-point expansion."]}, "run_times": {"this_property": ["r²SCAN single point, 2 runs (38 atoms): 8 s (30 k-points) and 11 s (120 k-points) on 16 vCPUs.", "r²SCAN single point with band energies, 3 runs (38 atoms, 30 k-points): from 5 s (bands at 15 k-points) to 13 s (bands at 141 k-points) on 16 vCPUs (AMD EPYC), summing to 26 s.", "r²SCAN+SOC single point with band energies (38 atoms, 30 k-points, with a search for the band edges over many further k-points): 17 s on 16 vCPUs (AMD EPYC).", "Together these used 17 vCPU-minutes."]}}